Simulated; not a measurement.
{"formula": "PtSbS4", "space_group": "C2/m", "property": "one free layer's structure and bands, and the energy to peel it off the crystal", "method": {"name": "r²SCAN+rVV10", "program": "dft", "known_error": "In our tests its exfoliation energies lay within the wide scatter of measurements for three crystals and 35% under the one measurement for a fourth, and of gapless layers only graphene has been compared, whose work function it put 0.3 eV too low."}, "notes": ["The layer's values leave out spin–orbit coupling.", "The shortest contact between the crystal's layers is S–S.", "The layer was relaxed with about 14 Å of vacuum between its images, keeping its symmetry, and wasn't tested for distortions or unstable vibrations. Its cell is converged to about 0.3% by its stress, with any steps made between relaxations in fixed cells.", "The space group and the ground state are the bulk crystal's, as are the sizes of the errors in the later notes, though their warnings about the method hold for the layer too."], "structure": {"free_layer": {"layer_group_in_its_standard_setting": "p2/m11", "cell": {"a": 3.606, "b": 6.136, "gamma": 90.0}, "columns": ["element", "x", "y", "height_Å"], "atoms": [["Pt", 0.0, 0.0, 0.0], ["Sb", 0.5, 0.5, 0.0], ["S", 0.0, 0.6915, -1.464], ["S", 0.5, 0.1405, -1.355], ["S", 0.5, 0.8595, 1.355], ["S", 0.0, 0.3085, 1.464]], "relaxed_in": "r²SCAN+rVV10"}, "bulk_crystal": {"cell": {"a": 11.545, "b": 3.603, "c": 6.229, "beta": 100.82}, "sites": [["Pt", "2a", 0, 0, 0], ["Sb", "2d", 0, 0.5, 0.5], ["S", "4i", 0.1284, 0, 0.3496], ["S", "4i", 0.3814, 0, 0.0982]], "relaxed_in": "r²SCAN+rVV10", "starting_structure": "a calculated one from the Alexandria database"}}, "values": {"exfoliation_energy_meV_per_Å2": 20.1, "exfoliation_energy_meV_per_atom": 75, "layer_band_gap_eV": 0.0, "layer_states_at_fermi_level_per_eV_per_atom": 0.51, "layer_work_function_eV": 5.04, "layer_magnetic_order": "none", "layer_thickness_between_outermost_nuclei_Å": 2.93, "layer_strain_when_freed_percent": {"least": -1.5, "greatest": 0.1}, "layer_spacing_in_the_crystal_Å": 5.67, "shortest_contact_between_layers_Å": 3.54}, "ground_state": {"method": "r²SCAN+rVV10", "program": "dft", "energy_above_hull_meV_per_atom": 77, "magnetic_order": "none"}, "run_times": {"this_property": ["r²SCAN+rVV10 single point, 10 runs (6 atoms): from 15 s (135 k-points, spin-polarised, cell with vacuum) to 26 s (1,620 k-points) on 16 vCPUs (AMD EPYC), summing to 3.5 min.", "r²SCAN+rVV10 single point, 2 runs (6 atoms, 135 k-points, cell with vacuum): 18 to 21 s each on 4 vCPUs (AMD EPYC).", "r²SCAN+rVV10 relaxation in a fixed cell, 5 runs (6 atoms, 135 k-points, cell with vacuum): from 8 s to 14 s (both of those: 4 steps) on 16 vCPUs (AMD EPYC), summing to 54 s.", "r²SCAN+rVV10 single point with band energies (6 atoms, 135 k-points, bands at 187 k-points, cell with vacuum): 13 s on 16 vCPUs (AMD EPYC).", "Together these used 77 vCPU-minutes."]}}